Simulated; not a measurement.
{"formula": "CsLiCeTe3", "space_group": "P2_1/m", "property": "refractive index and optical absorption", "method": {"name": "r²SCAN with spin–orbit coupling, by independent particles, with the shift that would give HSE06's gap without the coupling, and without excitons, local fields or phonons", "program": "dft", "known_error": "In our tests it missed 15 measured gaps of compounds of Tl, Pb or Bi by 0.4 eV on average, mostly too low, and eight refractive indices were 4% too high."}, "notes": ["Each transition is smeared by 0.1 eV, which limits how well an onset is placed.", "The remaining notes are on the crystal's structure and ground state.", "r²SCAN leaves the 4f electron of trivalent Ce at the Fermi level, which can make an insulator a metal. A partly filled 4f shell has several states in r²SCAN, and a calculation can end in one that is up to 0.1 eV per atom above the lowest.", "Without spin–orbit coupling, a narrow gap in r²SCAN+rVV10 of a compound of Sb, Te, Hg or Tl can be too wide as well as too narrow.", "With spin–orbit coupling a gap in r²SCAN+rVV10 is usually too narrow, so it needn't be nearer the real one than the gap without."], "caution": "Some of these results are doubtful; see the notes after them.", "values": {"refractive_index_at_long_wavelengths": 2.61, "electronic_permittivity": 6.79, "refractive_index_at_589_nm": 2.88, "refractive_index_at_589_nm_by_polarisation": {"nearly perpendicular to the bc plane": 2.7, "at 8° from c": 2.87, "along b": 3.06}, "birefringence_at_long_wavelengths": 0.369, "birefringence_at_589_nm": 0.365, "abbe_number": null, "onset_of_direct_absorption_at_1_per_μm_eV": 1.35, "onset_above_band_gap_eV": 0.22, "onset_of_direct_absorption_at_10_per_μm_eV": 1.76, "direct_absorption_at_589_nm_per_μm": 22, "efficiency_of_an_ideal_solar_cell_0.5_μm_thick_by_direct_absorption_percent": 26.3}, "structure": {"cell": {"a": 9.892, "b": 4.611, "c": 10.637, "beta": 108.97}, "sites": [["Cs", "2e", 0.2192, 0.25, 0.264], ["Li", "2e", 0.0799, 0.25, 0.5993], ["Ce", "2e", 0.6843, 0.25, 0.1507], ["Te", "2e", 0.1191, 0.25, 0.8728], ["Te", "2e", 0.5271, 0.25, 0.8446], ["Te", "2e", 0.7897, 0.25, 0.4482]], "relaxed_in": "r²SCAN+rVV10", "starting_structure": "a calculated one from the Alexandria database"}, "ground_state": {"method": "r²SCAN+rVV10", "program": "dft", "energy_above_hull_meV_per_atom": 67, "magnetic_order": "none"}, "notes_on_the_results": {"notes": ["Every transition is moved up by 0.69 eV, which without the coupling would make the least direct gap 1.41 eV, as in HSE06. The coupling narrows r²SCAN's least direct gap by 0.15 eV, to 0.57 eV, which the shift makes 1.26 eV. It narrows r²SCAN's band gap by 0.18 eV, and the same change turns the 1.30 eV in HSE06 into 1.12 eV.", "Some polarisation reaches 1 per μm at 1.27 eV, and at 1.54 eV all of them do, a spread of 0.27 eV. The first polarisation lies at 40° from c and the last at 33° from a, 78° apart.", "Up to 8 eV, the mean ε₂, smoothed by 0.1 eV, has peaks of 5.8 at 2.1 eV, 4.9 at 4.0 eV and 6.7 at 6.6 eV.", "Light of 589 nm lies above the direct gap, so the index there is the real part of a complex one, which we haven't tested and which can change fast with the wavelength. The mean index doesn't rise from 656 nm to 486, where it is 3.14 and 2.33, so it has no Abbe number.", "Sunlight (AM1.5G) offers 43.7 mA/cm² above the band gap of 1.12 eV, of which a film 500 nm thick on a mirror, with no reflection at its front, absorbs 34.7 by direct transitions. With only the radiative loss of a perfect absorber with that gap, a film's efficiency would be 26.3%. That is as uncertain as the absorption near the edge.", "Without the coupling, by the same functional and shift, absorption would reach 1 per μm at 1.49 eV, which is 0.19 eV above its band gap of 1.30 eV; the spread between polarisations would be 0.16 eV; at 589 nm the absorption would be 19 per μm and the index 2.99; a film's efficiency would be 27.5%.", "The shift exceeds the unshifted direct gap with the coupling, so the strength of the absorption near the edge is uncertain. r²SCAN misplaces the f levels of Ce, so the transitions from or to them are unreliable.", "HSE06's own gap with the coupling is 1.02 eV, where this spectrum takes 1.12.", "The remaining notes are on the crystal's structure and ground state.", "Its Ce comes out tetravalent, with no moment, which is doubtful in a compound without N, O, F or Cl: in our tests Ce was trivalent in all 30 such compounds that had a gap and a measured structure, though most of their formulas ask for that. So the real crystal, if it exists, may have moments on Ce, and then a narrower gap or none, whatever the method's usual error."]}, "run_times": {"this_property": ["r²SCAN single point, 2 runs (12 atoms): 24 s (30 k-points) and 45 s (80 k-points) on 4 vCPUs (Intel Xeon).", "r²SCAN single point with band energies (12 atoms, 48 k-points, bands at 96 k-points): 34 s on 16 vCPUs (Intel Xeon).", "r²SCAN single point with band energies (12 atoms, 48 k-points, bands at 5 k-points): 34 s on 4 vCPUs (Intel Xeon).", "HSE06 single point with band energies (12 atoms, 48 k-points, bands at 4 k-points): 3.9 min on 32 vCPUs (Intel Xeon).", "r²SCAN+SOC single point with band energies (12 atoms, 36 k-points, with a search for the band edges over many further k-points): 28 s on 16 vCPUs (Intel Xeon).", "r²SCAN+SOC single point with independent-particle optics (12 atoms, 72 k-points, 576-point k-mesh for the optics, 204 empty bands): 35 min on 32 vCPUs (Intel Xeon).", "r²SCAN single point with independent-particle optics (12 atoms, 72 k-points, 576-point k-mesh for the optics, 174 bands): 95 s on 16 vCPUs (Intel Xeon).", "r²SCAN single point with independent-particle optics (12 atoms, 72 k-points, 36-point k-mesh for the optics, 174 bands, k·p interpolation between the k-points): 3.5 min on 4 vCPUs (Intel Xeon).", "Together these used 22 vCPU-hours."]}}